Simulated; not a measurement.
{"material": "amorphous SiO₂/largely crystalline HfO₂ with an oxide layer of 75% La and 25% Al", "family": "dipole layers between amorphous silica and largely crystalline hafnia", "design": {"dopant": "La", "codopant": "Al", "share": 25}, "added_cations_1e14_per_cm2": {"Al": 1.81, "La": 5.44}, "method": "Learned potentials made this structure. NEP89 quenched the two films, and PET-MAD relaxed them, and then, with every mass set to 25 u, melted the middle of the stack at 5000 K, held it at 3200 K for 4.5 ps, cooled it to 1400 K in 9 ps and then to 100 K, and relaxed it. r²SCAN at 500 eV (PAW, Γ point, dipole correction) then relaxed it for up to 12 steps, towards 0.12 eV/Å. Atoms tagged 0 stayed where the potentials put them, and those tagged 2 moved as one body. The undoped stacks' and crystalline oxides' values were calculated beforehand in the DFT code, with the same PAW files. A threshold shift is the vacuum step of a blank, which is the same stack with a layer of HfO₂, less this stack's.", "check_against_measurements": "This method missed its check: for six elements, differences between mean shifts were 0.32 V off, where 0.25 was allowed and predicting no change gives 0.44. That supports a large change's direction, and not its size. The other quantities are unchecked. Measured with Al alone, in other stacks: +40 mV for each 10¹⁴/cm² (Suarez-Segovia et al., IEEE Electron Device Letters), and +0.12 V for 0.56 nm of its oxide (Zheng et al., IEEE Transactions on Electron Devices, 2022).", "limits": "There is no silicon channel, gate metal or fixed charge, and the layer was put at the interface by hand. The potentials have no explicit long-range electrostatics. PET-MAD's energies favour large dipoles more than r²SCAN's do, so it probably exaggerates differences between layers. The slab's free faces can set its gap. The melt's height is fixed by an assumed volume for each oxide, which the added thickness mostly repeats.", "note": "This is one small glass. Its step scatters from glass to glass by 0.6 to 1.2 V, depending on the layer, so only the mean of many is a prediction. A state's shares are as the DFT code divides it among the atoms, and another division would give other shares.", "zero_of_the_shifts": "The blank only adds HfO₂ to HfO₂, which should shift nothing, yet its vacuum step lies 0.26 ± 0.05 V from that of the stack with no layer, for an unknown cause. So the zero of these shifts is unsure by about that much, and those from the blank were mostly more negative than the measured ones.", "threshold_shift_of_all_cells_V": {"mean": -0.486, "standard_error": 0.073, "cells": 128, "mean_from_the_stack_with_no_layer": -0.221}, "r2SCAN": {"vacuum_step_hafnia_less_silica_eV": -1.217, "slab_gap_eV": 4.332, "highest_filled_state_shares": {"O": 0.91, "Si": 0.01, "Hf": 0.01, "La": 0.07, "Al": 0.0}, "lowest_empty_state_shares": {"O": 0.4, "Si": 0.0, "Hf": 0.58, "La": 0.02, "Al": 0.0}, "threshold_shift_V": -0.171, "largest_force_left_eV_per_angstrom": 0.784, "dopants": {"Al": {"effective_coordination_number": 3.96, "oxygen_bond_angstrom": 1.762, "share_of_its_oxygens_on_Si": 0.29, "share_of_its_oxygens_on_Hf": 0.57}, "La": {"effective_coordination_number": 5.33, "oxygen_bond_angstrom": 2.439, "share_of_its_oxygens_on_Si": 0.43, "share_of_its_oxygens_on_Hf": 0.43}}, "Si_O_Si_bridges": 44, "oxygens_on_one_Si": 8, "O_O_bonds": 0}, "structure_from_the_learned_potentials": {"cell_angstrom": [10.5, 10.5, 29.0], "elements": "O O O Si O O Si Si O O O O O O Si O O Si Si O O O Si O O Si Si Si Si O O O Si Si O O O O O O O O O Si O Si O O O O O O Si Si Si O Si O Si O Si O O Si O Si Si O O O O O O O Hf O O O Hf O O O Hf O O O O Hf Hf Hf O Hf Hf Hf O Hf Hf O Hf O Hf Hf O O O Hf Hf O O O O O Hf O O O Hf O O O Hf Hf O Hf O Hf Hf O O O O O O O O O Hf O O O O O O O La O O La Al O O Al O O La La O O O O La O O La", "tags": "00101011101100111000011000001111010101111000110011001100011111110000110021212221121112122211212111211121221221111212221222212111111222112222121211111111111111111111", "positions_angstrom": [[1.993, 1.491, 8.777], [4.124, 2.274, 7.38], [6.409, 6.197, 14.459], [9.264, 4.665, 5.855], [8.805, 9.191, 10.278], [5.684, 2.677, 5.348], [4.529, 9.885, 9.468], [3.728, 3.818, 11.169], [8.095, 1.136, 9.969], [8.797, 4.752, 7.41], [8.66, 0.226, 12.388], [1.027, 5.751, 9.597], [2.145, 7.383, 7.84], [10.11, 0.345, 8.532], [6.406, 5.231, 10.605], [9.74, 8.414, 12.882], [3.521, 3.517, 9.609], [0.971, 0.713, 7.769], [4.201, 2.12, 5.774], [4.209, 0.537, 5.412], [8.827, 8.846, 5.865], [3.948, 2.524, 12.09], [8.68, 10.369, 9.142], [0.707, 1.694, 6.486], [6.186, 9.282, 5.844], [2.077, 8.446, 6.607], [9.853, 7.606, 6.175], [4.667, 9.713, 6.233], [4.934, 1.242, 11.831], [4.706, 7.85, 12.314], [7.685, 4.891, 11.549], [6.608, 4.546, 9.131], [0.854, 7.152, 8.804], [9.052, 4.111, 11.189], [7.365, 2.613, 7.479], [5.021, 4.775, 11.304], [4.688, 10.034, 7.821], [3.257, 8.978, 9.94], [10.314, 5.022, 11.713], [0.802, 8.343, 9.898], [4.834, 0.225, 13.047], [10.065, 7.369, 7.801], [2.804, 2.816, 5.201], [7.881, 3.848, 8.397], [4.516, 0.8, 10.293], [8.036, 1.473, 11.552], [1.689, 9.894, 7.212], [1.978, 3.761, 7.478], [2.375, 4.537, 11.702], [6.382, 6.809, 10.463], [3.549, 8.567, 5.932], [7.71, 10.076, 7.868], [2.024, 8.597, 10.954], [1.267, 5.612, 11.205], [2.926, 2.761, 8.347], [8.186, 3.61, 5.182], [1.425, 3.113, 6.093], [5.825, 9.176, 10.121], [8.682, 9.124, 11.927], [1.857, 9.63, 12.131], [5.931, 8.098, 11.338], [9.011, 2.704, 12.001], [6.49, 1.808, 11.852], [5.744, 4.784, 15.007], [9.304, 6.249, 5.439], [7.235, 2.443, 5.857], [7.643, 9.903, 6.258], [7.726, 0.898, 5.566], [8.984, 3.693, 9.62], [1.967, 7.034, 11.682], [0.268, 4.088, 5.522], [0.856, 7.983, 5.624], [8.289, 4.798, 23.765], [8.805, 5.862, 17.892], [1.745, 3.045, 23.389], [6.749, 3.056, 18.066], [8.287, 1.298, 23.761], [0.273, 10.046, 22.004], [9.66, 8.295, 22.29], [4.114, 4.879, 20.052], [1.602, 8.307, 19.51], [0.271, 3.047, 22.002], [5.054, 8.352, 18.245], [5.327, 8.191, 16.223], [9.458, 4.757, 20.108], [2.996, 10.053, 21.806], [4.137, 8.325, 20.166], [1.746, 10.046, 23.392], [1.746, 6.544, 23.385], [6.996, 6.545, 23.393], [1.619, 1.37, 19.958], [2.77, 3.112, 19.588], [4.412, 8.298, 22.288], [2.721, 10.115, 19.685], [3.04, 8.298, 23.758], [8.16, 10.114, 19.685], [8.094, 6.389, 19.642], [8.92, 8.249, 20.041], [6.992, 3.045, 23.39], [1.435, 2.942, 17.898], [8.078, 3.015, 19.704], [10.494, 4.758, 18.056], [0.597, 1.297, 23.817], [8.428, 0.14, 15.235], [3.04, 4.795, 23.756], [9.659, 1.296, 22.29], [0.273, 1.312, 18.47], [5.848, 8.299, 23.818], [5.522, 3.045, 22.0], [7.961, 7.99, 16.105], [9.482, 1.255, 20.148], [1.397, 5.716, 14.303], [5.487, 1.23, 18.382], [2.998, 6.547, 21.802], [1.416, 10.252, 17.922], [5.524, 6.547, 22.003], [4.407, 1.295, 22.29], [0.599, 4.798, 23.815], [2.479, 8.555, 15.349], [8.247, 10.046, 21.807], [6.995, 10.046, 23.39], [9.658, 4.796, 22.29], [8.29, 8.296, 23.763], [5.544, 4.658, 18.536], [0.599, 8.293, 23.816], [2.641, 6.637, 19.735], [1.65, 8.306, 17.11], [9.147, 10.445, 17.9], [10.473, 8.75, 16.002], [4.135, 1.298, 20.124], [6.893, 4.674, 20.014], [8.246, 6.546, 21.807], [0.274, 6.545, 21.996], [5.848, 4.796, 23.815], [6.522, 9.675, 18.676], [0.858, 6.444, 17.21], [4.411, 4.796, 22.286], [5.846, 1.295, 23.816], [2.993, 3.041, 21.803], [3.038, 1.297, 23.766], [4.161, 4.707, 14.703], [8.244, 3.049, 21.806], [9.371, 2.864, 18.129], [5.526, 10.047, 21.997], [1.857, 3.574, 15.263], [7.172, 8.603, 12.301], [4.014, 10.139, 18.125], [0.698, 10.132, 14.032], [6.57, 6.959, 16.068], [3.406, 7.094, 17.928], [6.276, 6.774, 18.718], [8.912, 9.437, 16.419], [0.887, 1.704, 14.813], [1.603, 4.914, 19.494], [6.136, 9.967, 14.717], [9.948, 6.422, 15.045], [6.932, 1.326, 19.866], [4.224, 3.04, 18.181], [6.072, 0.965, 16.488], [10.18, 4.288, 16.033], [3.39, 6.913, 13.922], [5.899, 5.334, 16.631], [6.674, 3.512, 14.791], [8.144, 2.377, 16.006]]}, "structure_after_r2SCAN": {"cell_angstrom": [10.5, 10.5, 29.0], "elements": "O O O Si O O Si Si O O O O O O Si O O Si Si O O O Si O O Si Si Si Si O O O Si Si O O O O O O O O O Si O Si O O O O O O Si Si Si O Si O Si O Si O O Si O Si Si O O O O O O O Hf O O O Hf O O O Hf O O O O Hf Hf Hf O Hf Hf Hf O Hf Hf O Hf O Hf Hf O O O Hf Hf O O O O O Hf O O O Hf O O O Hf Hf O Hf O Hf Hf O O O O O O O O O Hf O O O O O O O La O O La Al O O Al O O La La O O O O La O O La", "tags": "00101011101100111000011000001111010101111000110011001100011111110000110021212221121112122211212111211121221221111212221222212111111222112222121211111111111111111111", "positions_angstrom": [[1.993, 1.491, 8.777], [4.124, 2.274, 7.38], [6.074, 5.98, 13.942], [9.264, 4.665, 5.855], [8.79, 9.099, 10.144], [5.684, 2.677, 5.348], [4.532, 9.92, 9.445], [3.771, 3.919, 11.086], [8.068, 1.113, 9.943], [8.797, 4.752, 7.41], [8.975, 0.139, 12.175], [0.977, 5.768, 9.624], [2.145, 7.383, 7.84], [10.11, 0.345, 8.532], [6.431, 5.301, 10.565], [9.763, 8.188, 12.671], [3.558, 3.569, 9.55], [0.971, 0.713, 7.769], [4.201, 2.12, 5.774], [4.209, 0.537, 5.412], [8.827, 8.846, 5.865], [4.155, 2.661, 11.986], [8.683, 10.356, 9.111], [0.707, 1.694, 6.486], [6.186, 9.282, 5.844], [2.077, 8.446, 6.607], [9.853, 7.606, 6.175], [4.667, 9.713, 6.233], [4.906, 1.234, 11.771], [4.772, 7.976, 12.271], [7.656, 4.848, 11.53], [6.62, 4.576, 9.114], [0.854, 7.152, 8.804], [9.021, 4.062, 11.181], [7.365, 2.613, 7.479], [4.98, 4.977, 11.197], [4.688, 10.034, 7.821], [3.266, 9.024, 9.934], [10.282, 4.981, 11.706], [0.797, 8.381, 9.842], [4.408, 0.266, 12.915], [10.065, 7.369, 7.801], [2.804, 2.816, 5.201], [7.881, 3.848, 8.397], [4.552, 0.866, 10.207], [8.096, 1.345, 11.536], [1.689, 9.894, 7.212], [1.978, 3.761, 7.478], [2.375, 4.544, 11.622], [6.52, 6.875, 10.426], [3.549, 8.567, 5.932], [7.71, 10.076, 7.868], [1.997, 8.657, 10.9], [1.239, 5.64, 11.234], [2.926, 2.761, 8.347], [8.186, 3.61, 5.182], [1.425, 3.113, 6.093], [5.841, 9.21, 10.054], [8.764, 9.042, 11.781], [1.724, 9.745, 11.994], [5.982, 8.146, 11.262], [8.952, 2.659, 12.016], [6.552, 1.374, 12.013], [5.575, 4.524, 14.563], [9.304, 6.249, 5.439], [7.235, 2.443, 5.857], [7.643, 9.903, 6.258], [7.726, 0.898, 5.566], [8.976, 3.644, 9.617], [1.974, 7.086, 11.629], [0.268, 4.088, 5.522], [0.856, 7.983, 5.624], [8.133, 4.657, 23.212], [8.696, 5.799, 17.357], [1.589, 2.904, 22.836], [6.614, 2.887, 17.569], [8.131, 1.158, 23.207], [0.118, 9.905, 21.45], [9.504, 8.154, 21.737], [3.978, 4.747, 19.518], [1.488, 8.135, 18.978], [0.116, 2.906, 21.448], [4.922, 8.205, 17.749], [5.102, 7.946, 15.691], [9.308, 4.628, 19.563], [2.841, 9.912, 21.252], [4.009, 8.158, 19.622], [1.59, 9.905, 22.838], [1.59, 6.404, 22.831], [6.841, 6.405, 22.839], [1.482, 1.276, 19.239], [2.623, 2.987, 19.042], [4.256, 8.157, 21.734], [2.558, 10.016, 19.132], [2.884, 8.157, 23.204], [8.07, 9.994, 19.133], [7.947, 6.269, 19.095], [8.805, 8.115, 19.51], [6.837, 2.904, 22.836], [1.352, 2.982, 17.323], [7.953, 2.837, 19.162], [10.339, 4.627, 17.621], [0.441, 1.156, 23.264], [8.261, -0.11, 14.721], [2.884, 4.654, 23.202], [9.504, 1.155, 21.736], [0.18, 1.206, 17.632], [5.693, 8.159, 23.264], [5.366, 2.904, 21.446], [7.754, 7.787, 15.546], [9.368, 1.125, 19.552], [1.353, 5.58, 13.958], [5.36, 1.092, 17.873], [2.842, 6.407, 21.248], [1.286, 10.042, 17.394], [5.368, 6.407, 21.45], [4.251, 1.154, 21.736], [0.443, 4.658, 23.262], [2.276, 8.454, 14.949], [8.092, 9.905, 21.253], [6.839, 9.905, 22.836], [9.502, 4.656, 21.737], [8.134, 8.155, 23.21], [5.432, 4.496, 18.034], [0.443, 8.152, 23.262], [2.525, 6.45, 19.21], [1.487, 8.09, 16.73], [8.974, 10.328, 17.323], [10.259, 8.496, 15.667], [3.98, 1.143, 19.602], [6.776, 4.528, 19.488], [8.091, 6.405, 21.254], [0.118, 6.404, 21.442], [5.692, 4.655, 23.261], [6.436, 9.477, 18.126], [0.775, 6.208, 16.767], [4.255, 4.655, 21.732], [5.69, 1.154, 23.262], [2.837, 2.901, 21.249], [2.883, 1.157, 23.212], [3.972, 4.413, 14.416], [8.088, 2.909, 21.252], [9.235, 2.771, 17.584], [5.37, 9.906, 21.443], [1.65, 3.498, 14.935], [7.216, 8.706, 12.206], [3.883, 9.986, 17.608], [0.595, 9.998, 13.93], [6.379, 6.757, 15.526], [3.277, 6.908, 17.388], [6.13, 6.62, 18.197], [8.684, 9.226, 15.941], [0.33, 1.394, 15.395], [1.435, 4.767, 19.082], [5.921, 9.808, 14.282], [9.802, 6.309, 14.606], [6.795, 1.151, 19.352], [4.1, 2.887, 17.67], [5.945, 0.806, 16.017], [10.002, 4.176, 15.497], [3.415, 6.779, 13.77], [5.845, 5.132, 16.138], [6.565, 3.328, 14.285], [8.105, 2.151, 15.485]]}, "run_times": ["melt and quench of 2 cells with the learned potential PET-MAD, 64 runs (164 atoms): 2,437 to 4,564 s each on 4 vCPUs (AMD EPYC, Intel Xeon).", "r²SCAN relaxation, 128 runs (164 atoms): 139 to 1,220 s each on 16 vCPUs (AMD EPYC, Intel Xeon).", "HSE06 single point, 4 runs (164 atoms): 522 to 1,167 s each on 16 vCPUs (AMD EPYC, Intel Xeon)."]}